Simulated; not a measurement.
{"formula": "NdHo3S6", "space_group": "P2_1/m", "property": "orbital make-up of the electronic states", "method": {"name": "r²SCAN, with Löwdin's projections of the states", "program": "our DFT code", "known_error": "In our tests on 61 crystals, our DFT code and VASP agreed within 0.05 eV on a centre and 1 point on a share nine times in ten, but another choice of orbitals often changes a share by 10 to 60% of itself, and typically moves a centre by 0.1 eV, or by 0.3 for an early metal's d and 0.7 for a metal's p."}, "notes": ["Our DFT code projects the states on free atoms' orbitals, made orthogonal by Löwdin's method, and our own script averages over energy, so counts and shares are approximate.", "A shell's centre is the mean energy of the middle 80% of its filled states, over all its element's atoms, and its marks are the means around their 10% and 90% points. Its count includes its share of the bonds, so a formally empty shell has one too.", "Energies are from the valence-band top, and states are counted down to −17 eV. A shell may have gaps between its marks, so its centre is a mean and needn't be a level. Weight in a distant band can pull a mark far out, and the centre too.", "The shares of the highest filled and the lowest empty state are means over any states that are degenerate with them. Those within 0.3 eV can differ, since a flatter band nearby can outweigh that state.", "The rest of the states lies in shells that aren't named, such as most elements' outer s, or in no orbital, as between the atoms. Most metals' empty p shells aren't projected on, so their neighbours' counts and shares take in part of that weight.", "The d shells of Nd and Ho are wide enough to take in part of the neighbours' states, so their weight in the filled states can be too high.", "The remaining notes are on the crystal's structure and ground state.", "Nd and Ho are calculated as trivalent, with their 4f electrons held in the core, so those moments and levels are left out. Their PAW files are pslibrary's, regenerated with an added f projector that was set by agreement with VASP.", "The gap in r²SCAN is typically 20 to 30% too narrow, by our tests."], "structure": {"cell": {"a": 11.026, "b": 3.967, "c": 11.301, "beta": 108.79}, "sites": [["Nd", "2e", 0.0488, 0.25, 0.1946], ["Ho", "2e", 0.1614, 0.25, 0.5866], ["Ho", "2e", 0.4405, 0.25, 0.3326], ["Ho", "2e", 0.6802, 0.25, 0.0021], ["S", "2e", 0.1178, 0.25, 0.9633], ["S", "2e", 0.3949, 0.25, 0.5589], ["S", "2e", 0.4777, 0.25, 0.1118], ["S", "2e", 0.7354, 0.25, 0.7724], ["S", "2e", 0.8036, 0.25, 0.2513], ["S", "2e", 0.918, 0.25, 0.5938]], "relaxed_in": "r²SCAN", "starting_structure": "a calculated one from the Materials Project"}, "values": {"filled_shells": {"Nd 5d": {"electrons_per_atom": 1.8, "centre_eV": null, "lower_mark_eV": null, "upper_mark_eV": -1.1}, "Ho 5d": {"electrons_per_atom": 1.8, "centre_eV": null, "lower_mark_eV": null, "upper_mark_eV": -1.3}, "S 3p": {"electrons_per_atom": 4.7, "centre_eV": -2.19, "lower_mark_eV": -3.7, "upper_mark_eV": -0.9}}, "shares_within_0.3_eV_of_the_valence_band_top_percent": {"S 3p": 93, "Ho 5d": 3, "Nd 5d": 1, "the rest": 3}, "shares_within_0.3_eV_of_the_conduction_band_bottom_percent": {"Nd 5d": 42, "Ho 5d": 40, "S 3p": 12, "the rest": 6}, "shares_of_the_highest_filled_state_percent": {"S 3p": 97, "the rest": 3}, "shares_of_the_lowest_empty_state_percent": {"Ho 5d": 40, "Nd 5d": 40, "S 3p": 13, "the rest": 6}}, "ground_state": {"method": "r²SCAN", "program": "our DFT code", "energy_above_hull_meV_per_atom": 0, "magnetic_order_without_4f_moments": "none"}, "notes_on_the_results": {"notes": ["Part of Nd 5d lies far down, among the s bands, which pull its lower mark down to −10.9 eV, and can pull its centre too, which comes out at −3.28 eV, so neither is given as a value.", "Part of Ho 5d lies far down, among the s bands, which pull its lower mark down to −11.8 eV, and can pull its centre too, which comes out at −3.65 eV, so neither is given as a value."]}, "run_times": {"this_property": ["Our DFT code, r²SCAN single point with density of states (20 atoms, 63 k-points, 504-point k-mesh for the density of states): 56 s on 16 vCPUs (AMD EPYC)."]}}